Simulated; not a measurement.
{"formula": "K3Tl3CdF8", "space_group": "R-3m", "property": "relaxed structure and formation energy", "method": {"name": "r²SCAN", "program": "our DFT code", "known_error": "On oxides and halides in our tests, it missed measured formation enthalpies by 0.07 eV per atom and volumes by 1% on average. Its competing phases and elements may have used any of our builds. Put on one zero, their energies agreed within 0.13 meV per atom in nine of ten, but about one magnetic run in fifty ended in another state."}, "notes": ["A learned potential took the relaxation's first steps, and DFT finished it. No distortion of lower symmetry was looked for, except any that an order of spins or orbitals brings, so the crystal may be unstable against one.", "The values with spin–orbit coupling rest on a further run, with no atom moved. All the others leave it out. In our tests on six compounds, our DFT code and VASP differed by 0.01 eV per atom on average in the coupling's effect on the formation energy.", "The hull is built from a list of measured and predicted phases of these elements, in the same method. Most of those were relaxed by a learned potential and then loosely by DFT, which in a few left the potential's cell as it was.", "Without spin–orbit coupling, which lowers free atoms of Tl, Pb, Bi and Po, the cohesive energy is too high.", "A label such as F1 counts that element's sites, in the structure's order.", "The formation energy is relative to bcc K, hcp Tl, hcp Cd and F₂ molecules.", "Our list of phases has no other structure of this formula, so none was compared.", "Without spin–orbit coupling, the gap in r²SCAN of a halide of Tl or Pb is typically about 10% too narrow.", "With spin–orbit coupling a gap in r²SCAN is usually too narrow, so it needn't be nearer the real one than the gap without."], "values": {"formation_energy_eV_per_atom": -2.404, "energy_above_hull_meV_per_atom": 32, "cohesive_energy_eV_per_atom": 3.53, "band_gap_eV": 4.12, "gap_is_direct": true, "least_direct_gap_eV": 4.12, "density_g_per_cm3": 5.29, "volume_Å3_per_atom": 20.8, "magnetic_order": "none", "formation_energy_with_spin_orbit_eV_per_atom": -2.366, "band_gap_with_spin_orbit_eV": 3.92, "least_direct_gap_with_spin_orbit_eV": 3.92, "dimensions_of_bonding": 3, "is_polar": false, "nearest_neighbours_Å": {"Cd–F": 2.25, "K–F": 2.63, "Tl–F": 2.76}, "neighbours": {"K": "6 F (2 at 2.63 and 4 at 2.68 Å) [KF₆ octahedron, angles 72 to 108°]", "Tl": "6 F (2 at 2.76 and 4 at 2.78 Å) [TlF₆ octahedron, angles 71 to 109°]", "Cd": "6 F at 2.25 Å [CdF₆ octahedron]", "F1": "3 K at 2.63 Å and 3 Tl at 2.76 Å", "F2": "1 Cd at 2.25 Å, 2 K at 2.68 Å and 2 Tl at 2.78 Å"}, "shortest_distances_of_other_pairs_Å": {"K–K": 3.77, "K–Cd": 3.77, "Tl–Tl": 3.77, "K–Tl": 3.84, "Tl–Cd": 3.84}, "lowest_mixture_of_other_formulas": [{"formula": "TlF", "space_group": "Pbcm", "share_of_atoms": 0.4, "formation_energy_eV_per_atom": -1.882, "structure_is_from": "the Materials Project"}, {"formula": "KCdF3", "space_group": "Pnma", "share_of_atoms": 0.333, "formation_energy_eV_per_atom": -2.707, "structure_is_from": "the Materials Project"}, {"formula": "KF", "space_group": "Fm-3m", "share_of_atoms": 0.267, "formation_energy_eV_per_atom": -2.929, "structure_is_from": "the Materials Project"}], "energy_above_that_mixture_meV_per_atom": 32}, "structure": {"cell": {"a": 7.546, "c": 18.98}, "sites": [["K", "9d", 0.5, 0, 0.5], ["Tl", "9e", 0.5, 0, 0], ["Cd", "3b", 0, 0, 0.5], ["F", "6c", 0, 0, 0.2439], ["F", "18h", 0.1423, 0.8577, 0.567]], "relaxed_in": "r²SCAN", "before_relaxation": {"source": "a calculated one from the Alexandria database", "space_group": "R-3m", "cell": {"a": 7.684, "c": 19.292}, "sites": [["K", "9d", 0.5, 0, 0.5], ["Tl", "9e", 0.5, 0, 0], ["Cd", "3b", 0, 0, 0.5], ["F", "6c", 0, 0, 0.2443], ["F", "18h", 0.1424, 0.8576, 0.5673]]}}, "notes_on_the_results": {"notes": ["Through its 6 F, Tl shares edges with 4 Tl and 2 Cd. Through its 6 F, Cd shares edges with 6 Tl. That count leaves out K.", "No moments survive from a start with parallel spins.", "The band gap is direct, at the zone-boundary point k = (0, 0, 1.5). Here k is in the reciprocal axes of the conventional cell."]}, "run_times": {"relaxation_and_ground_state": ["The learned potential PET-MAD, first guess at the structure, which DFT may not use (15 atoms): 12 s on 4 vCPUs (Intel Xeon).", "Our DFT code, r²SCAN single point, 3 runs (15 atoms): from 8 s (3×3×3 k-mesh) to 17 s (5×5×5 k-mesh) on 4 vCPUs (Intel Xeon), summing to 36 s.", "Our DFT code, r²SCAN relaxation (15 atoms, 3×3×3 k-mesh, 4 steps): 12 s on 4 vCPUs (Intel Xeon).", "Our DFT code, r²SCAN single point with band energies, 2 runs (15 atoms, 3×3×3 k-mesh): 8 s (bands at 3 k-points) and 18 s (bands at 33 k-points) on 4 vCPUs (Intel Xeon).", "Our DFT code, r²SCAN+SOC single point with band energies, 2 runs (15 atoms, 3×3×3 k-mesh): 6 s (bands at 8 k-points) and 9 s (with a search for the band edges over many further k-points) on 16 vCPUs.", "Together these used 9.7 vCPU-minutes."]}}